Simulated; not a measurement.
{"formula": "Sr2PdAu3Ga4", "space_group": "P-4m2", "property": "optical response and colour of a metal", "method": {"name": "r²SCAN", "program": "dft", "known_error": "In our tests on 21 metals, its reflectance near 633 nm missed the measured one by 4 percentage points in the median, but by 19 to 28 in copper, TiN and AuAl₂, and in an earlier test by 38 in VN."}, "notes": ["The spectrum is that of independent particles, without local fields or spin–orbit coupling. The free electrons' damping isn't calculated, but taken as 0.1 eV. The transitions between bands are smeared by 0.1 eV, and their lifetimes, which would smooth peaks and dips, are left out.", "A reflectance is a flat surface's at normal incidence, and the colour is that of its mirror reflection in daylight. They and ε are means over polarisations. The film is free-standing and has that mean ε, and the sunlight is AM1.5G. The sphere is far smaller than the wavelength, and a value for a range is a mean over photon energy.", "r²SCAN puts the filled d bands of Au too high, so any transitions from them begin too low, in a true metal by some tenths of an eV.", "The lowest plasmon is taken as the first energy at which ε₁ rises through zero with an ε₂ under 2, or under 5 if that zero is sharp. The strongest peak of energy loss can lie far higher. Over 8 eV ε₁ often grazes zero, so the plasmon can be many eV wide, and another zero could have counted. Its energy hasn't been tested against measurement."], "structure": {"cell": {"a": 4.483, "c": 10.469}, "sites": [["Sr", "2g", 0, 0.5, 0.2476], ["Pd", "1a", 0, 0, 0], ["Au", "1b", 0.5, 0.5, 0], ["Au", "2g", 0, 0.5, 0.6335], ["Ga", "1c", 0.5, 0.5, 0.5], ["Ga", "1d", 0, 0, 0.5], ["Ga", "2g", 0, 0.5, 0.8815]], "relaxed_in": "r²SCAN", "starting_structure": "a calculated one from the Alexandria database"}, "values": {"unscreened_plasma_energy_of_free_electrons_eV": 4.88, "least_unscreened_plasma_energy_over_polarisations_eV": 3.43, "polarisation_of_plasmon_and_onset": "across c", "lowest_plasmon_eV": 11.99, "interband_onset_eV": null, "reflectance_percent": {"450 nm": 61, "550 nm": 70, "633 nm": 70, "650 nm": 70}, "permittivity_at_633_nm": {"ε1": -13, "ε2": 16}, "interband_ε2": {"0.5 eV": 70, "0.75 eV": 60, "1 eV": 44, "1.25 eV": 31, "1.5 eV": 23, "2 eV": 15, "3 eV": 6.0, "5 eV": 6.0}, "plasmonic_quality_−ε1/ε2_at_633_nm": 0.84, "colour_CIELAB": {"L*": 87, "a*": -3, "b*": 7, "C*": 8}, "sunlight_absorbed_by_an_opaque_piece_percent": 30, "daylight_through_a_10_nm_film_percent": 30, "width_of_hyperbolic_range_eV": 0.0, "absorption_of_a_small_sphere_in_water_um2_per_um3": {"400 to 700 nm": 26, "700 to 1350 nm": 4.1}, "mean_interband_ε2_from_800_to_2500_nm": 44}, "ground_state": {"method": "r²SCAN", "program": "dft", "energy_above_hull_meV_per_atom": 2, "magnetic_order": "none"}, "notes_on_the_results": {"notes": ["The free electrons' plasma energy is 4.88 eV (5.5 across c and 3.4 along c). The plasmon is given for light polarised across c, where the crystal conducts best. That polarisation's ε₁ first rises through zero at 4.36 eV, but with an ε₂ of 3.9 that is too damped to count as a plasmon. With such a loss a zero counts only if its width is under a fifth of its energy, and this one's width is 2.30 eV. The lowest zero that is sharp, or has little loss, is the plasmon at 11.99 eV. By axis, the lowest plasmons are: none under 8 eV (a zero at 4.36 eV is too damped) across c and 3.68 eV (a zero at 0.41 eV is too damped) along c.", "Up to 8 eV, the mean ε₂ of the transitions between bands has a local peak of 6.2 at 4.9 eV. For light polarised across c, the ε₂ of the transitions between bands is already over 1 at 0.3 eV, the lowest energy that is looked at, so no onset is given. A clear window, in which it stays under 1 just above the plasmon, is looked for only where the plasmon lies under 5 eV.", "At 633 nm, depending on the polarisation, it reflects 68% across c and 73% along c, a contrast of 5 points.", "Between 0.5 and 5 eV, a small sphere of it in water absorbs with its most prominent peak at 3.55 eV, where its cross-section for each volume is 80 μm² per μm³ and ε is −3.2 + 4.6i for the polarisation that absorbs most. The sphere's plasmon needs ε₁ near −3.5 and a small ε₂.", "From 3.68 eV to 4.35 eV, ε₁ is negative for one polarisation and positive for another, and that is the widest of several such stretches. But to count as hyperbolic it has to be larger in size than ε₂ in both, and no such range is 0.05 eV wide. Within that stretch it comes nearest at 3.94 eV, where ε is −1.5 + 3.9i across c and 1.7 + 4.4i along c."]}, "run_times": {"this_property": ["r²SCAN single point with independent-particle optics (10 atoms, 294 k-points, 147-point k-mesh for the optics, 154 bands, k·p interpolation between the k-points): 1.8 min on 4 vCPUs (AMD EPYC)."]}}